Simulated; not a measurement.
{"formula": "Ti2Se", "space_group": "Pnnm", "property": "band gap", "method": {"name": "HSE06, without phonons or spin–orbit coupling", "program": "dft", "known_error": "In our tests HSE06 left no gap in two magnets that are measured to have one of about 1 eV or more."}, "notes": ["The calculation keeps the crystal's symmetry, so it could miss a gap that needs orbitals or charges to order, or atoms to pair."], "caution": "Some of these results are doubtful; see the notes after them.", "structure": {"cell": {"a": 11.722, "b": 14.488, "c": 3.439}, "sites": [["Ti", "4g", 0.0291, 0.1086, 0], ["Ti", "4g", 0.0867, 0.5765, 0], ["Ti", "4g", 0.3129, 0.7055, 0], ["Ti", "4g", 0.3554, 0.4795, 0], ["Ti", "4g", 0.3861, 0.9257, 0], ["Ti", "4g", 0.4069, 0.2382, 0], ["Se", "4g", 0.0662, 0.294, 0], ["Se", "4g", 0.1878, 0.8501, 0], ["Se", "4g", 0.2544, 0.0863, 0]], "relaxed_in": "r²SCAN", "starting_structure": "a measured one from the Crystallography Open Database"}, "values": {"band_gap_eV": 0.0, "sizes_of_the_largest_moments_within_atomic_spheres_μB": {"Ti": 0.61}}, "ground_state": {"method": "r²SCAN", "program": "dft", "energy_above_hull_meV_per_atom": 0, "band_gap_eV": 0.0, "magnetic_order": "antiferromagnetic", "kind_of_order_is_decided_in_this_method": false}, "notes_on_the_results": {"notes": ["HSE06's run for the gap ends with other moments than the ground state's: the moment on one Ti goes from 0.08 to 0.54 μB.", "The remaining notes are on the crystal's structure and ground state.", "The magnetic order is undecided, since the lowest states are too close to rank with confidence. Only some starts reach its moments, and DFT often gives such a metal moments that the real one lacks, so this one's may not be real."]}, "run_times": {"this_property": ["HSE06 single point with band energies (72 atoms, 4 k-points, bands at 3 k-points, spin-polarised): 5.0 h on 32 vCPUs (Intel Xeon).", "PBEsol+U single point, 8 runs (72 atoms, 4 k-points, spin-polarised): 89 s to 6.3 min each on 4 vCPUs, summing to 31 min.", "PBEsol+U search for the lowest filling of the orbitals (72 atoms, 4 k-points, spin-polarised, light settings): 8.0 min on 16 vCPUs (AMD EPYC).", "HSE06 single point (72 atoms, 4 k-points, spin-polarised): 3.4 h on 32 vCPUs (AMD EPYC).", "Together these used 276 vCPU-hours."]}}